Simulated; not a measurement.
{"formula": "V2MoPt8", "space_group": "C2/m", "property": "relaxed structure and formation energy", "method": {"name": "r²SCAN", "program": "our DFT code", "known_error": "On magnetic metals in our tests, it missed measured formation enthalpies by 0.08 eV per atom and volumes by 2% on average. Its competing phases and elements may have used any of our builds. Put on one zero, their energies agreed within 0.13 meV per atom in nine of ten, but about one magnetic run in fifty ended in another state."}, "notes": ["A learned potential took the relaxation's first steps, and DFT finished it. No distortion of lower symmetry was looked for, except any that an order of spins or orbitals brings, so the crystal may be unstable against one.", "The values with spin–orbit coupling rest on a further run, with no atom moved and the spins started along c. All the others leave it out. In our tests on six compounds, our DFT code and VASP differed by 0.01 eV per atom on average in the coupling's effect on the formation energy.", "The hull is built from a list of measured and predicted phases of these elements, in the same method. Most of those were relaxed by a learned potential and then loosely by DFT, which in a few left the potential's cell as it was.", "In our tests the cohesive energies of 22 transition metals missed by 0.4 eV per atom on average, and a compound carries its elements' errors in proportion.", "The states at the Fermi level are averaged over about 0.1 eV.", "A label such as Pt1 counts that element's sites, in the structure's order.", "The formation energy is relative to bcc V, bcc Mo and fcc Pt.", "Our list of phases has no other structure of this formula, so none was compared.", "r²SCAN can give a metal moments that are too large, or that the real one lacks, and can choose the wrong order."], "values": {"formation_energy_eV_per_atom": -0.437, "energy_above_hull_meV_per_atom": 50, "cohesive_energy_eV_per_atom": 5.93, "band_gap_eV": 0.0, "states_at_fermi_level_per_eV_per_atom": 0.71, "unenhanced_sommerfeld_coefficient_mJ_per_K2_per_mol_of_atoms": 1.67, "density_g_per_cm3": 17.8, "volume_Å3_per_atom": 14.91, "magnetic_order": "antiferromagnetic", "kind_of_order_is_decided_in_this_method": true, "net_moment_μB_per_formula_unit": 0.0, "formation_energy_with_spin_orbit_eV_per_atom": -0.423, "band_gap_with_spin_orbit_eV": 0.0, "states_at_fermi_level_with_spin_orbit_per_eV_per_atom": 0.73, "dimensions_of_bonding": 3, "is_polar": false, "nearest_neighbours_Å": {"V–Pt": 2.63, "Pt–Pt": 2.68, "Mo–Pt": 2.75}, "neighbours": {"V": "10 Pt at 2.63 to 2.76 Å and 2 V at 2.89 Å [cuboctahedron]", "Mo": "12 Pt (2 at 2.75, 6 at 2.76 and 4 at 2.78 Å) [cuboctahedron]", "Pt1": "3 V (2 at 2.63 and 1 at 2.72 Å), 8 Pt at 2.68 to 3.08 Å and 1 Mo at 2.75 Å [cuboctahedron]", "Pt2": "3 V (1 at 2.72 and 2 at 2.75 Å), 8 Pt (4 at 2.74, 3 at 2.78 and 1 at 2.79 Å) and 1 Mo at 2.76 Å [cuboctahedron]", "Pt3": "7 Pt (2 at 2.68, 4 at 2.78 and 1 at 2.79 Å), 3 V (1 at 2.71 and 2 at 2.76 Å) and 2 Mo at 2.78 Å [cuboctahedron]", "Pt4": "1 V at 2.68 Å, 9 Pt at 2.74 to 2.88 Å and 2 Mo at 2.76 Å [cuboctahedron]"}, "shortest_distances_of_other_pairs_Å": {"Mo–Mo": 3.9, "V–Mo": 3.93}, "lowest_mixture_of_other_formulas": [{"formula": "VPt3", "space_group": "Pm-3m", "share_of_atoms": 0.727, "formation_energy_eV_per_atom": -0.524, "structure_is_from": "the Materials Project"}, {"formula": "MoPt2", "space_group": "Immm", "share_of_atoms": 0.273, "formation_energy_eV_per_atom": -0.387, "structure_is_from": "the Materials Project"}], "energy_above_that_mixture_meV_per_atom": 50}, "structure": {"cell": {"a": 14.083, "b": 3.9, "c": 6.23, "beta": 106.55}, "sites": [["V", "4i", 0.2792, 0, 0.3597], ["Mo", "2a", 0, 0, 0], ["Pt", "4i", 0.1008, 0, 0.4494], ["Pt", "4i", 0.1816, 0, 0.914], ["Pt", "4i", 0.3611, 0, 0.8099], ["Pt", "4i", 0.4544, 0, 0.2687]], "relaxed_in": "r²SCAN", "before_relaxation": {"source": "a calculated one from the Alexandria database", "space_group": "C2/m", "cell": {"a": 14.157, "b": 3.926, "c": 6.28, "beta": 107.03}, "sites": [["V", "4i", 0.2802, 0, 0.3556], ["Mo", "2a", 0, 0, 0], ["Pt", "4i", 0.1026, 0, 0.4507], ["Pt", "4i", 0.1816, 0, 0.9122], ["Pt", "4i", 0.3591, 0, 0.8044], ["Pt", "4i", 0.4548, 0, 0.2677]]}}, "run_times": {"relaxation_and_ground_state": ["The learned potential PET-OMat, first guess at the structure, which DFT may not use (11 atoms): 7 s on 4 vCPUs (Intel Xeon).", "Our DFT code, r²SCAN single point, 2 runs (11 atoms): 15 s (200 k-points, light settings) and 17 s (72 k-points, spin-polarised) on 4 vCPUs (AMD EPYC).", "Our DFT code, r²SCAN single point, 21 runs (spin-polarised): from 9 s (11 atoms, 200 k-points, light settings) to 1.7 min (44 atoms, 72 k-points, light settings) on 16 vCPUs, summing to 9.8 min.", "Our DFT code, r²SCAN relaxation (11 atoms, 240 k-points, spin-polarised, 6 steps): 32 s on 16 vCPUs (AMD EPYC).", "Our DFT code, r²SCAN single point with band energies (22 atoms, 294 k-points, bands at 218 k-points, spin-polarised): 2.1 min on 16 vCPUs (AMD EPYC).", "Our DFT code, r²SCAN single point with density of states (22 atoms, 70 k-points, 560-point k-mesh for the density of states, spin-polarised): 58 s on 16 vCPUs (AMD EPYC).", "Our DFT code, r²SCAN+SOC single point with density of states (22 atoms, 70 k-points, 560-point k-mesh for the density of states): 3.2 min on 16 vCPUs (AMD EPYC).", "Together these used 4.4 vCPU-hours."]}}